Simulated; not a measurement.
{"formula": "Pd4SnTe5", "space_group": "C2/m", "property": "relaxed structure and formation energy", "method": {"name": "r²SCAN+rVV10", "program": "dft"}, "notes": ["A learned potential took the relaxation's first steps, and DFT finished it. No distortion of lower symmetry was looked for, except any that an order of spins or orbitals brings, so the crystal may be unstable against one.", "The values with spin–orbit coupling rest on a further run, with no atom moved. All the others leave it out.", "The hull is built from a list of measured and predicted phases of these elements, in the same method. Most of those were relaxed by a learned potential and then loosely by DFT, which in a few left the potential's cell as it was.", "In our tests the cohesive energies of 22 transition metals missed by 0.4 eV per atom on average, and a compound carries its elements' errors in proportion.", "The states at the Fermi level are averaged over about 0.1 eV.", "A label such as Pd1 counts that element's sites, in the structure's order.", "The formation energy is relative to fcc Pd (ferromagnetic in r²SCAN+rVV10, unlike the real metal; the moments lower that metal by about 10 meV per Pd atom), grey Sn and trigonal Te.", "Our list of phases has no other structure of this formula, so none was compared."], "structure": {"cell": {"a": 17.206, "b": 3.996, "c": 7.462, "beta": 103.93}, "sites": [["Pd", "4i", 0.1642, 0, 0.0961], ["Pd", "4i", 0.4957, 0, 0.753], ["Sn", "2a", 0, 0, 0], ["Te", "2c", 0, 0, 0.5], ["Te", "4i", 0.3364, 0, 0.6703], ["Te", "4i", 0.3433, 0, 0.1436]], "relaxed_in": "r²SCAN+rVV10", "before_relaxation": {"source": "a calculated one from the Alexandria database", "space_group": "C2/m", "cell": {"a": 17.468, "b": 4.051, "c": 7.557, "beta": 104.58}, "sites": [["Pd", "4i", 0.1658, 0, 0.1001], ["Pd", "4i", 0.4971, 0, 0.7515], ["Sn", "2a", 0, 0, 0], ["Te", "2c", 0, 0, 0.5], ["Te", "4i", 0.3385, 0, 0.6712], ["Te", "4i", 0.3425, 0, 0.1372]]}}, "values": {"formation_energy_eV_per_atom": -0.303, "energy_above_hull_meV_per_atom": 100, "cohesive_energy_eV_per_atom": 3.68, "band_gap_eV": 0.0, "states_at_fermi_level_per_eV_per_atom": 0.44, "unenhanced_sommerfeld_coefficient_mJ_per_K2_per_mol_of_atoms": 1.04, "density_g_per_cm3": 7.89, "volume_Å3_per_atom": 24.9, "magnetic_order": "none", "formation_energy_with_spin_orbit_eV_per_atom": -0.301, "band_gap_with_spin_orbit_eV": 0.0, "states_at_fermi_level_with_spin_orbit_per_eV_per_atom": 0.46, "dimensions_of_bonding": 3, "is_polar": false, "nearest_neighbours_Å": {"Pd–Te": 2.65, "Pd–Sn": 2.71}, "neighbours": {"Pd1": "5 Te (2 at 2.65, 2 at 2.66 and 1 at 3.02 Å) and 1 Sn at 2.74 Å", "Pd2": "4 Te (1 at 2.66, 1 at 2.69 and 2 at 2.76 Å) and 2 Sn at 2.71 Å [PdTe₄, with angles of 90, 92, 93 and 177°]", "Sn": "6 Pd (4 at 2.71 and 2 at 2.74 Å) [octahedron, angles 85 to 95°]", "Te1": "4 Pd at 2.76 Å", "Te2": "3 Pd (2 at 2.65 and 1 at 2.66 Å)", "Te3": "4 Pd (2 at 2.66, 1 at 2.69 and 1 at 3.02 Å)"}, "shortest_distances_of_other_pairs_Å": {"Pd–Pd": 3.65, "Sn–Sn": 4.0}, "lowest_mixture_of_other_formulas": [{"formula": "PdTe2", "space_group": "P-3m1", "share_of_atoms": 0.7, "formation_energy_eV_per_atom": -0.349, "structure_is_from": "the Materials Project"}, {"formula": "Pd2Sn", "space_group": "Pnma", "share_of_atoms": 0.2, "formation_energy_eV_per_atom": -0.557, "structure_is_from": "the Materials Project"}, {"formula": "PdSnTe", "space_group": "Pbca", "share_of_atoms": 0.1, "formation_energy_eV_per_atom": -0.468, "structure_is_from": "the Materials Project"}], "energy_above_that_mixture_meV_per_atom": 100}, "notes_on_the_results": {"notes": ["Through its 5 Te, Pd1 shares edges with 4 Pd, and corners with 5 Pd (Pd–Te–Pd 91 to 170°). Through its 4 Te, Pd2 shares an edge with 1 Pd, and corners with 9 Pd (Pd–Te–Pd 91 to 180°). That count leaves out Sn.", "No lower state came from starting with parallel or opposed spins."], "on_the_method": {"known_error": "On compounds with a large volume per atom in our tests, it missed measured formation enthalpies by 0.06 eV per atom and volumes by 1.7% on average. Its competing phases and elements may have used any of our builds. Put on one zero, their energies agreed within 0.13 meV per atom in nine of ten, but about one magnetic run in fifty ended in another state."}}, "run_times": {"relaxation_and_ground_state": ["The learned potential PET-MAD, first guess at the structure, which DFT may not use (10 atoms): 24 s on 4 vCPUs (Intel Xeon).", "r²SCAN+rVV10 single point, 4 runs (10 atoms): from 14 s (135 k-points, light settings) to 19 s (48 k-points, spin-polarised) on 4 vCPUs (Intel Xeon), summing to 65 s.", "r²SCAN+rVV10 single point, 10 runs: from 6 s (10 atoms, 160 k-points, light settings) to 43 s (20 atoms, 80 k-points, spin-polarised, light settings) on 16 vCPUs (Intel Xeon), summing to 3.4 min.", "r²SCAN+rVV10 relaxation (10 atoms, 200 k-points, 7 steps): 25 s on 16 vCPUs (Intel Xeon).", "r²SCAN+rVV10 single point with band energies (10 atoms, 200 k-points, bands at 282 k-points): 25 s on 16 vCPUs (Intel Xeon).", "r²SCAN+rVV10 single point with density of states (10 atoms, 80 k-points, 640-point k-mesh for the density of states): 14 s on 16 vCPUs (Intel Xeon).", "r²SCAN+rVV10+SOC single point with density of states (10 atoms, 80 k-points, 640-point k-mesh for the density of states): 61 s on 16 vCPUs (Intel Xeon).", "Together these used 93 vCPU-minutes."]}}